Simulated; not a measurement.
{"formula": "Al2SiO5", "space_group": "Pm", "property": "Bader charges", "method": {"name": "r²SCAN, with Bader's analysis of the density", "program": "our DFT code", "known_error": "In our tests on over 100 crystals, our DFT code's and VASP's mean charges of an element differed by 0.01 e in the median, and by about 0.3 e at most, in perchlorates, where our DFT code's match a calculation with all the electrons."}, "notes": ["A Bader charge is not an oxidation state: in a salt it's usually smaller, and in an alloy it also counts how the atoms share the space.", "Our own script averages the atoms' charges, and gives any maximum of the density on a bond between two like atoms of a non-metal or metalloid to those atoms.", "The remaining notes are on the crystal's structure and ground state.", "The gap in r²SCAN is typically 20 to 30% too narrow, by our tests."], "caution": "The crystal's structure or ground state is in some doubt; see the notes after the results.", "structure": {"cell": {"a": 11.058, "b": 5.648, "c": 11.067, "beta": 92.8}, "sites": [["Al", "1a", 0, 0, 0], ["Al", "1a", 0.0051, 0, 0.4866], ["Al", "1a", 0.1774, 0, 0.3045], ["Al", "1a", 0.4906, 0, 0.9949], ["Al", "1a", 0.8206, 0, 0.8177], ["Al", "1b", 0.1989, 0.5, 0.793], ["Al", "1b", 0.5192, 0.5, 0.6207], ["Al", "1b", 0.677, 0.5, 0.3057], ["Al", "2c", 0.2494, 0.2522, 0.0542], ["Al", "2c", 0.2638, 0.2496, 0.5487], ["Al", "2c", 0.749, 0.2432, 0.0605], ["Al", "2c", 0.7689, 0.2519, 0.5613], ["Si", "1a", 0.3092, 0, 0.8061], ["Si", "1a", 0.5237, 0, 0.5016], ["Si", "1a", 0.7005, 0, 0.3151], ["Si", "1b", 0.009, 0.5, 0.1158], ["Si", "1b", 0.0154, 0.5, 0.608], ["Si", "1b", 0.2011, 0.5, 0.2987], ["Si", "1b", 0.4985, 0.5, 0.1124], ["Si", "1b", 0.7054, 0.5, 0.8084], ["O", "1a", 0.0267, 0, 0.3341], ["O", "1a", 0.1583, 0, 0.5456], ["O", "1a", 0.2398, 0, 0.1608], ["O", "1a", 0.244, 0, 0.9386], ["O", "1a", 0.3816, 0, 0.5331], ["O", "1a", 0.451, 0, 0.8413], ["O", "1a", 0.5598, 0, 0.3586], ["O", "1a", 0.6385, 0, 0.047], ["O", "1a", 0.774, 0, 0.6659], ["O", "1a", 0.7768, 0, 0.4455], ["O", "1a", 0.8579, 0, 0.0645], ["O", "1a", 0.9723, 0, 0.8484], ["O", "1b", 0.0456, 0.5, 0.7503], ["O", "1b", 0.0559, 0.5, 0.2591], ["O", "1b", 0.1497, 0.5, 0.5503], ["O", "1b", 0.2426, 0.5, 0.9449], ["O", "1b", 0.2614, 0.5, 0.1676], ["O", "1b", 0.3715, 0.5, 0.5597], ["O", "1b", 0.5242, 0.5, 0.2565], ["O", "1b", 0.5631, 0.5, 0.7737], ["O", "1b", 0.636, 0.5, 0.0555], ["O", "1b", 0.7433, 0.5, 0.4515], ["O", "1b", 0.7708, 0.5, 0.6762], ["O", "1b", 0.8628, 0.5, 0.0874], ["O", "2c", 0.0703, 0.2656, 0.056], ["O", "2c", 0.2437, 0.2642, 0.3722], ["O", "2c", 0.2674, 0.2377, 0.7291], ["O", "2c", 0.4266, 0.2613, 0.0599], ["O", "2c", 0.5872, 0.2377, 0.5604], ["O", "2c", 0.7315, 0.2353, 0.2391], ["O", "2c", 0.7533, 0.2647, 0.8839], ["O", "2c", 0.942, 0.265, 0.5545]], "relaxed_in": "r²SCAN", "starting_structure": "a calculated one from the Alexandria database"}, "values": {"mean_charges_e": {"Al": 2.59, "Si": 3.33, "O": -1.7}, "mean_basin_volumes_Å3": {"Al": 3.4, "Si": 2.8, "O": 15.3}}, "ground_state": {"method": "r²SCAN", "program": "our DFT code", "energy_above_hull_meV_per_atom": 57, "magnetic_order": "none"}, "notes_on_the_results": {"notes": ["The remaining notes are on the crystal's structure and ground state.", "The crystal lies 57 meV per atom above another structure of this formula, a measured one (COD 9001836) in space group P-1."]}, "run_times": {"this_property": ["Our DFT code, r²SCAN single point with Bader charges (64 atoms, 72 k-points): 70 s on 16 vCPUs (AMD EPYC)."]}}